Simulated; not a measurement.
{"formula": "Na2Pa2ZrSe6", "space_group": "C2/m", "property": "relaxed structure and formation energy", "method": {"name": "r²SCAN+rVV10", "program": "dft", "known_error": "On compounds of Pa to Cm in our tests, with or without rVV10, it missed over 50 measured formation enthalpies by 0.07 to 0.08 eV per atom and 147 volumes by 2.2% on average. Its competing phases and elements may have used any of our builds. Put on one zero, their energies agreed within 0.13 meV per atom in nine of ten, but about one magnetic run in fifty ended in another state."}, "notes": ["A learned potential took the relaxation's first steps, and DFT finished it. No distortion of lower symmetry was looked for, except any that an order of spins or orbitals brings, so the crystal may be unstable against one.", "The values with spin–orbit coupling rest on a further run, with no atom moved and the spins started along c. All the others leave it out. With Pa to Cm we haven't tested the coupling's effect on the formation energy against measurement, and it can differ much between functionals and between programs.", "The hull is built from a list of measured and predicted phases of these elements, in the same method. Most of those were relaxed by a learned potential and then loosely by DFT, which in a few left the potential's cell as it was.", "In our tests the cohesive energies of 22 transition metals missed by 0.4 eV per atom on average, and a compound carries its elements' errors in proportion.", "In our tests the cohesive energies of Th to Cm missed by up to 1 eV per atom.", "The states at the Fermi level are averaged over about 0.1 eV.", "A label such as Se1 counts that element's sites, in the structure's order.", "Our list of phases has no other structure of this formula, so none was compared.", "Few compounds of Pa have been made, so a missing competing phase is likelier than usual.", "A partly filled 5f shell has several states in r²SCAN, and a calculation can end in one that is up to 0.1 eV per atom above the lowest, with another gap and another ranking of the magnetic orders.", "The moments on protactinium are the spins alone, without the orbital moment, which opposes the spin and is usually as large or larger. The real moments on protactinium, and their order, may be quite different, or they may vanish.", "Protactinium has no stable isotope, so this crystal is radioactive.", "r²SCAN puts the filled 5f levels of protactinium too high and the empty ones too low, which can close a gap.", "r²SCAN+rVV10 can give a metal moments that are too large, or that the real one lacks, and can choose the wrong order."], "caution": "Some of these results are doubtful; see the notes after them.", "structure": {"cell": {"a": 6.964, "b": 11.827, "c": 7.415, "beta": 107.63}, "sites": [["Na", "4g", 0, 0.171, 0], ["Pa", "4h", 0, 0.3399, 0.5], ["Zr", "2c", 0, 0, 0.5], ["Se", "4i", 0.2381, 0, 0.2588], ["Se", "8j", 0.238, 0.1625, 0.7313]], "relaxed_in": "r²SCAN+rVV10", "before_relaxation": {"source": "a calculated one from the Alexandria database", "space_group": "C2/m", "cell": {"a": 6.948, "b": 11.925, "c": 7.619, "beta": 107.41}, "sites": [["Na", "4g", 0, 0.1685, 0], ["Pa", "4h", 0, 0.3364, 0.5], ["Zr", "2c", 0, 0, 0.5], ["Se", "4i", 0.2439, 0, 0.2676], ["Se", "8j", 0.2379, 0.1623, 0.7278]]}}, "values": {"formation_energy_eV_per_atom": -1.53, "energy_above_hull_meV_per_atom": 68, "cohesive_energy_eV_per_atom": 5.0, "band_gap_eV": 0.0, "states_at_fermi_level_per_eV_per_atom": 0.54, "unenhanced_sommerfeld_coefficient_mJ_per_K2_per_mol_of_atoms": 1.27, "density_g_per_cm3": 6.12, "volume_Å3_per_atom": 26.46, "magnetic_order": "antiferromagnetic", "kind_of_order_is_decided_in_this_method": false, "net_moment_μB_per_formula_unit": 0.0, "formation_energy_with_spin_orbit_eV_per_atom": -1.533, "band_gap_with_spin_orbit_eV": 0.0, "states_at_fermi_level_with_spin_orbit_per_eV_per_atom": 0.57, "dimensions_of_bonding": 3, "is_polar": false, "nearest_neighbours_Å": {"Zr–Se": 2.77, "Pa–Se": 2.85, "Na–Se": 2.93}, "neighbours": {"Na": "6 Se (2 at 2.93, 2 at 2.95 and 2 at 3.00 Å) [NaSe₆ octahedron, angles 82 to 98°]", "Pa": "6 Se (2 at 2.85, 2 at 2.86 and 2 at 2.89 Å) and 1 Pa at 3.79 Å [PaSe₆ octahedron, angles 87 to 97°]", "Zr": "6 Se (4 at 2.77 and 2 at 2.78 Å) [ZrSe₆ octahedron]", "Se1": "1 Zr at 2.78 Å, 2 Pa at 2.85 Å and 2 Na at 2.93 Å", "Se2": "1 Zr at 2.77 Å, 2 Pa at 2.86 and 2.89 Å and 2 Na at 2.95 and 3.00 Å"}, "shortest_distances_of_other_pairs_Å": {"Na–Na": 3.95, "Pa–Zr": 3.96}, "lowest_mixture_of_other_formulas": [{"formula": "Na2PaSe3", "space_group": "C2/m", "share_of_atoms": 0.545, "formation_energy_eV_per_atom": -1.581, "structure_is_from": "OQMD"}, {"formula": "PaSe2", "space_group": "Pnma", "share_of_atoms": 0.273, "formation_energy_eV_per_atom": -1.637, "structure_is_by_analogy": true}, {"formula": "ZrSe", "space_group": "P-6m2", "share_of_atoms": 0.182, "formation_energy_eV_per_atom": -1.592, "structure_is_from": "the Materials Project"}], "energy_above_that_mixture_meV_per_atom": 68}, "notes_on_the_results": {"notes": ["Through its 6 Se, Na shares edges with 3 Na, 4 Pa and 2 Zr, and corners with 4 Pa and 2 Zr. Through its 6 Se, Pa shares edges with 4 Na, 3 Pa and 3 Zr, and corners with 4 Na. Through its 6 Se, Zr shares edges with 4 Na and 6 Pa, and corners with 4 Na.", "The formation energy is relative to bcc Na, tetragonal Pa, ω-Zr (lower in r²SCAN+rVV10 than its usual form) and trigonal Se.", "The magnetic order is undecided, since the lowest states are too close to rank with confidence."]}, "run_times": {"relaxation_and_ground_state": ["The learned potential PET-MAD, first guess at the structure, which DFT may not use (11 atoms): 15 s on 4 vCPUs (AMD EPYC).", "r²SCAN+rVV10 single point (11 atoms, 32 k-points, spin-polarised): 24 s on 4 vCPUs (Intel Xeon).", "r²SCAN+rVV10 single point, 22 runs: from 10 s (11 atoms, 180 k-points, light settings) to 78 s (22 atoms, 90 k-points, spin-polarised, light settings) on 16 vCPUs, summing to 14 min.", "r²SCAN+rVV10 relaxation (11 atoms, 160 k-points, spin-polarised, 5 steps): 40 s on 16 vCPUs (Intel Xeon).", "r²SCAN+rVV10 single point with band energies (22 atoms, 168 k-points, bands at 117 k-points, spin-polarised): 2.6 min on 16 vCPUs (Intel Xeon).", "r²SCAN+rVV10 single point with density of states (22 atoms, 45 k-points, 360-point k-mesh for the density of states, spin-polarised): 81 s on 16 vCPUs (Intel Xeon).", "r²SCAN+rVV10+SOC single point with density of states (22 atoms, 45 k-points, 360-point k-mesh for the density of states): 9.8 min on 16 vCPUs (Intel Xeon).", "Together these used 7.7 vCPU-hours."]}}